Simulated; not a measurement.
{"molecule": "c-C4H7F", "what": "How fluorocyclobutane ionises, takes up an electron and breaks into ions, in the gas", "formula": "C4H7F", "smiles": "FC1CCC1", "about": "Each species is calculated as one molecule in vacuum, in its lowest form found. Molecules are chosen to fill series, and some have never been made.", "series": ["The ions of fluorocyclobutanes, in the gas", "Ions by the loss of F from fluorocyclobutanes, in the gas", "Ions by the loss of H from fluorocyclobutanes, in the gas"], "method": {"program": "PySCF 2.15.1, with density fitting. Our own code converges most of its orbitals, by direct minimisation, moves the atoms, and does some of its sums in a faster order.", "structures": "Relaxed in ωB97X-D3(BJ) and def2-TZVP (def2-SVP on C and H past 12 atoms), with core potentials beyond Kr, and with diffuse s and p functions for an anion. Differences of its forces gave the harmonic vibrations. Hirshfeld's charges and spins rest on spherical, spin-restricted Hartree–Fock atoms in their ground configurations, with fractional fillings.", "search": "A neutral's shapes, conformers and spins were searched with the learned potential OrbMol-v2, and then with DFT. Each ion was relaxed in its likely spins, first in def2-SVP, from the neutral's structure, from forms that the potential proposed and, with up to 8 atoms, from stretched and bent ones. It's the lowest form that any start reached, even if its bonds changed. Other isomers weren't searched for, and may lie lower.", "energies": "Differences of single points on those structures, with all electrons and scalar relativity (X2C), in x2c-TZVPPall with diffuse s, p and d functions (on H, x2c-TZVPall with a diffuse s). Each electronic state is the lowest found in ωB97X-D3(BJ), and the other methods start from it. Open shells are unrestricted, and so is a singlet where that was found to lower it. The main method is ωB97M-V, whose VV10 term is added after convergence, and B2GP-PLYP is a double hybrid. Each species has the spin that is lowest in ωB97M-V, unless all three other functionals put another lower. PBE0, and r²SCAN more so, tend to spread a hole or an extra electron too widely, which makes such ions too stable. An anion counts only if it holds its electron, in ωB97M-V and at its own structure, since the energy of one that doesn't depends on the basis.", "CCSD(T)": "On BHandHLYP's determinant of the same state, in x2c-QZVPPall with diffuse s to f functions (on H, x2c-TZVPPall with diffuse s and p). The empty orbitals are cut to the natural ones with fillings over about 10⁻⁴, and MP2 adds the rest. The valence is correlated, with the outer core of groups 1 to 12 and the filled d shell of groups 13 and 14. It isn't extrapolated to a complete basis.", "shared_terms": "Every method's value includes the same spin–orbit shift, from two-component X2C with Boettger's screening, in a split-valence basis, with 30% exact and 70% non-collinear Slater exchange, whose spin part is scaled where a transition metal's spin would otherwise change. In tests that scaling itself lowered a state by up to 0.14 eV (2% of an ionisation energy), and which states had it isn't recorded. The shift can also miss much of a degenerate level's lowering, which matters most in small radicals of heavy metals. Adiabatic values and thresholds are for 0 K, with the same unscaled zero-point energies. Vertical ones have none. An affinity is positive where the anion lies below the neutral."}, "checks_against_measurements": ["On 58 measured vertical ionisation energies of main-group molecules (all closed-shell, and mostly halides, hydrides and organics), ωB97M-V is off by a mean of 0.14 eV (1.3%), which passes the limit of 3% that was set beforehand, as do its trends. Its mean signed error is -0.7%, and its largest is 0.64 eV. Its differences between related molecules are 8% off, and 123 of the 123 that are clearly not zero have the right sign. The other methods' mean errors are PBE0-D3(BJ) 2.6% on 58, r²SCAN-D4 3.9% on 58, B2GP-PLYP-D3(BJ) 1.5% on 58, CCSD(T) 0.8% on 57.", "On 34 measured adiabatic ionisation energies of main-group molecules (mostly small hydrides, halides and alkyls, and none of Ga, In, Sn or Zn), ωB97M-V is off by a mean of 0.16 eV (1.6%), which passes the limit of 3% that was set beforehand, as do its trends. Its mean signed error is -1.5%, and its largest is 0.49 eV. Its differences between related molecules are 6% off, and 62 of the 63 that are clearly not zero have the right sign. The other methods' mean errors are PBE0-D3(BJ) 2.0% on 52, r²SCAN-D4 2.6% on 52, B2GP-PLYP-D3(BJ) 1.4% on 52, CCSD(T) 0.7% on 52. Cases that ωB97M-V was probably fitted to don't count for it.", "On 16 measured thresholds of dissociative ionisation (of halomethanes, three hydrides and three carbonyls), ωB97M-V is off by a mean of 0.25 eV (2.1%), which passes the limit of 3% that was set beforehand, as do its trends. Its mean signed error is -2.1%, and its largest is 0.86 eV. Its differences between related molecules are 8% off, and 20 of the 21 that are clearly not zero have the right sign. The other methods' mean errors are PBE0-D3(BJ) 0.8% on 16, r²SCAN-D4 2.1% on 16, B2GP-PLYP-D3(BJ) 4.0% on 16, CCSD(T) 1.0% on 14.", "Vertical affinities and the other thresholds have no check of their own."], "check_of_the_search": "120 of these molecules, of up to 25 atoms, were drawn at random and calculated again from other starts, with twice the search. Of 63 main-group ones, 59 kept their ionisation energies and adiabatic affinity within 0.05 eV (about 0.5% of an ionisation energy), and in 1 a value changed by over 0.2 eV or only one search found the ion. Of 57 with a transition metal, 54 kept their ionisation energies and adiabatic affinity within 0.05 eV (about 0.5% of an ionisation energy), and in none a value changed by over 0.2 eV or only one search found the ion.", "check_in_a_second_code": "Psi4 1.11 repeated ωB97M-V's single points for 56 small molecules drawn at random, from its own first guess and with no search for the electronic state. Of 99 adiabatic ionisation energies and affinities, 88 agree within 0.02 eV (about 0.2% of an ionisation energy, or 1% of an affinity), and 9 differ by over 0.1 eV. In 8 of those Psi4's total energies are the higher, as they would be if it stopped in a higher state. The median difference is 0.3 meV. ", "ionisation": {"vertical_ionisation_energy": {"eV": {"ωB97M-V": 11.12, "PBE0-D3(BJ)": 10.91, "r²SCAN-D4": 10.63, "B2GP-PLYP-D3(BJ)": 11.18, "CCSD(T)": 11.4}, "agreement": "They agree on its sign, and span 0.77 eV (7% of ωB97M-V's).", "of_which_eV": {"spin–orbit": 0.0}}, "adiabatic_ionisation_energy": {"eV": {"ωB97M-V": 9.86, "PBE0-D3(BJ)": 9.75, "r²SCAN-D4": 9.57, "B2GP-PLYP-D3(BJ)": 9.87, "CCSD(T)": 10.02}, "agreement": "They agree on its sign, and span 0.45 eV (5% of ωB97M-V's).", "of_which_eV": {"zero-point": -0.09, "spin–orbit": 0.0}}, "the_ion's_relaxation_from_the_neutral's_structure_in_ωB97M-V_eV": -1.17, "the_orbital_that_is_emptied_in_ωB97M-V": {"percent_on": {"C 2p": 58, "H 1s": 21, "F 2p": 17}, "rms_radius_Å": 1.7, "without_that_electron_it_is_a": "doublet"}}, "attachment": {"notes": ["At the neutral's structure, c-C4H7F⁻ isn't bound in these calculations, so no vertical affinity is given.", "No form of c-C4H7F⁻ was found that holds its electron and lies less than 1 eV above c-C4H7F, in ωB97X-D3(BJ) and without zero-point energy."]}, "breaking": {"a_threshold_is": "The least energy that an electron has to bring, for two parts at rest in their lowest forms. An ion can appear later than that, since no barrier or rate of breaking is calculated, and attachment happens only at the molecule's resonances, which aren't calculated either. A negative threshold means that the step gives out energy. To break a bond into neutrals or an ion pair, an electron usually has to excite the molecule first, which can take several eV more than the energy given. Only the breaks that are listed were calculated, and another, such as one within a ligand or the loss of H2 or HX, may need less.", "breaks": [{"parts": [{"species": "C4H7 (SMILES [CH]1CCC1)", "spins": {"C4H7 (SMILES [CH]1CCC1)": "doublet", "C4H7⁺ (from the SMILES [CH]1CCC1)": "singlet", "C4H7⁻ (from the SMILES [CH]1CCC1)": "singlet"}, "in_ωB97M-V_eV": {"adiabatic ionisation energy": 6.85, "adiabatic electron affinity": -0.12}}, {"species": "F", "name": "fluorine atom", "spins": {"F": "doublet", "F⁺": "triplet", "F⁻": "singlet"}, "in_ωB97M-V_eV": {"adiabatic ionisation energy": 17.43, "adiabatic electron affinity": 3.34}}], "thresholds": [{"bond dissociation energy at 0 K": "c-C4H7F → C4H7 (SMILES [CH]1CCC1) + F", "eV": {"ωB97M-V": 4.99, "PBE0-D3(BJ)": 4.82, "r²SCAN-D4": 4.78, "B2GP-PLYP-D3(BJ)": 4.89, "CCSD(T)": 4.96}, "agreement": "They agree on its sign, and span 0.21 eV (4% of ωB97M-V's).", "of_which_eV": {"zero-point": -0.22, "spin–orbit": 0.0}}, {"dissociative ionisation": "e⁻ + c-C4H7F → C4H7⁺ (from the SMILES [CH]1CCC1) + F + 2 e⁻", "eV": {"ωB97M-V": 11.84, "PBE0-D3(BJ)": 11.8, "r²SCAN-D4": 11.79, "B2GP-PLYP-D3(BJ)": 11.77, "CCSD(T)": 11.88}, "agreement": "They agree on its sign, and span 0.11 eV (1% of ωB97M-V's).", "of_which_eV": {"zero-point": -0.13, "spin–orbit": 0.0}, "dissociation_energy_of_c-C4H7F⁺_into_these_in_ωB97M-V_eV": 1.98}, {"dissociative ionisation": "e⁻ + c-C4H7F → C4H7 (SMILES [CH]1CCC1) + F⁺ + 2 e⁻", "eV": {"ωB97M-V": 22.42, "PBE0-D3(BJ)": 22.25, "r²SCAN-D4": 22.3, "B2GP-PLYP-D3(BJ)": 22.26, "CCSD(T)": 22.29}, "agreement": "They agree on its sign, and span 0.17 eV (1% of ωB97M-V's).", "of_which_eV": {"zero-point": -0.22, "spin–orbit": 0.0}, "dissociation_energy_of_c-C4H7F⁺_into_these_in_ωB97M-V_eV": 12.56}, {"dissociative attachment": "e⁻ + c-C4H7F → C4H7⁻ (from the SMILES [CH]1CCC1) + F", "eV": {"ωB97M-V": 5.11, "PBE0-D3(BJ)": 5.08, "r²SCAN-D4": 5.05, "B2GP-PLYP-D3(BJ)": 5.05, "CCSD(T)": 5.01}, "agreement": "They agree on its sign, and span 0.10 eV (2% of ωB97M-V's).", "of_which_eV": {"zero-point": -0.26, "spin–orbit": 0.0}}, {"dissociative attachment": "e⁻ + c-C4H7F → C4H7 (SMILES [CH]1CCC1) + F⁻", "eV": {"ωB97M-V": 1.65, "PBE0-D3(BJ)": 1.6, "r²SCAN-D4": 1.49, "B2GP-PLYP-D3(BJ)": 1.53, "CCSD(T)": 1.62}, "agreement": "They agree on its sign, and span 0.16 eV (10% of ωB97M-V's).", "of_which_eV": {"zero-point": -0.22, "spin–orbit": 0.0}}, {"ion pair": "e⁻ + c-C4H7F → C4H7⁺ (from the SMILES [CH]1CCC1) + F⁻ + e⁻", "eV": {"ωB97M-V": 8.51, "PBE0-D3(BJ)": 8.58, "r²SCAN-D4": 8.51, "B2GP-PLYP-D3(BJ)": 8.42, "CCSD(T)": 8.53}, "agreement": "They agree on its sign, and span 0.16 eV (2% of ωB97M-V's).", "of_which_eV": {"zero-point": -0.13, "spin–orbit": 0.0}}]}, {"parts": [{"species": "C4H6F (SMILES F[C]1CCC1)", "spins": {"C4H6F (SMILES F[C]1CCC1)": "doublet", "C4H6F⁺ (from the SMILES F[C]1CCC1)": "singlet", "C4H6F⁻ (from the SMILES F[C]1CCC1)": "singlet"}, "in_ωB97M-V_eV": {"adiabatic ionisation energy": 6.98, "adiabatic electron affinity": 0.37}}, {"species": "H", "name": "hydrogen atom", "spins": {"H": "doublet", "H⁺": "singlet", "H⁻": "singlet"}, "in_ωB97M-V_eV": {"adiabatic ionisation energy": 13.45, "adiabatic electron affinity": 0.76}}], "thresholds": [{"bond dissociation energy at 0 K": "c-C4H7F → C4H6F (SMILES F[C]1CCC1) + H", "eV": {"ωB97M-V": 4.21, "PBE0-D3(BJ)": 4.02, "r²SCAN-D4": 3.96, "B2GP-PLYP-D3(BJ)": 4.14, "CCSD(T)": 4.24}, "agreement": "They agree on its sign, and span 0.28 eV (7% of ωB97M-V's).", "of_which_eV": {"zero-point": -0.38, "spin–orbit": 0.0}}, {"dissociative ionisation": "e⁻ + c-C4H7F → C4H6F⁺ (from the SMILES F[C]1CCC1) + H + 2 e⁻", "eV": {"ωB97M-V": 11.19, "PBE0-D3(BJ)": 11.13, "r²SCAN-D4": 11.06, "B2GP-PLYP-D3(BJ)": 11.19, "CCSD(T)": 11.32}, "agreement": "They agree on its sign, and span 0.26 eV (2% of ωB97M-V's).", "of_which_eV": {"zero-point": -0.34, "spin–orbit": 0.0}, "dissociation_energy_of_c-C4H7F⁺_into_these_in_ωB97M-V_eV": 1.33}, {"dissociative ionisation": "e⁻ + c-C4H7F → C4H6F (SMILES F[C]1CCC1) + H⁺ + 2 e⁻", "eV": {"ωB97M-V": 17.67, "PBE0-D3(BJ)": 17.66, "r²SCAN-D4": 17.57, "B2GP-PLYP-D3(BJ)": 17.71, "CCSD(T)": 17.84}, "agreement": "They agree on its sign, and span 0.27 eV (2% of ωB97M-V's).", "of_which_eV": {"zero-point": -0.38, "spin–orbit": 0.0}, "dissociation_energy_of_c-C4H7F⁺_into_these_in_ωB97M-V_eV": 7.81}, {"dissociative attachment": "e⁻ + c-C4H7F → C4H6F⁻ (from the SMILES F[C]1CCC1) + H", "eV": {"ωB97M-V": 3.85, "PBE0-D3(BJ)": 3.87, "r²SCAN-D4": 3.8, "B2GP-PLYP-D3(BJ)": 3.86, "CCSD(T)": 3.84}, "agreement": "They agree on its sign, and span 0.07 eV (2% of ωB97M-V's).", "of_which_eV": {"zero-point": -0.45, "spin–orbit": 0.0}}, {"dissociative attachment": "e⁻ + c-C4H7F → C4H6F (SMILES F[C]1CCC1) + H⁻", "eV": {"ωB97M-V": 3.45, "PBE0-D3(BJ)": 3.43, "r²SCAN-D4": 3.28, "B2GP-PLYP-D3(BJ)": 3.63, "CCSD(T)": 3.52}, "agreement": "They agree on its sign, and span 0.35 eV (10% of ωB97M-V's).", "of_which_eV": {"zero-point": -0.38, "spin–orbit": 0.0}}, {"ion pair": "e⁻ + c-C4H7F → C4H6F⁺ (from the SMILES F[C]1CCC1) + H⁻ + e⁻", "eV": {"ωB97M-V": 10.43, "PBE0-D3(BJ)": 10.55, "r²SCAN-D4": 10.38, "B2GP-PLYP-D3(BJ)": 10.68, "CCSD(T)": 10.6}, "agreement": "They agree on its sign, and span 0.30 eV (3% of ωB97M-V's).", "of_which_eV": {"zero-point": -0.34, "spin–orbit": 0.0}}]}], "notes": ["In ωB97M-V the lowest dissociative ionisation here is e⁻ + c-C4H7F → C4H6F⁺ (from the SMILES F[C]1CCC1) + H + 2 e⁻, at 11.19 eV. It's the lowest in the other methods too.", "In ωB97M-V the lowest dissociative attachment here is e⁻ + c-C4H7F → C4H7 (SMILES [CH]1CCC1) + F⁻, at 1.65 eV. It's the lowest in the other methods too."]}, "structures": [{"species": "c-C4H7F", "spin": "singlet", "starts_relaxed": {"by the learned potential": 16, "by DFT": 1}, "in_ωB97X-D3(BJ)": {"parts": [{"part": "F", "count": 1, "distances_Å": {"C–F": 1.386}, "Hirshfeld_charge_e": -0.12}, {"part": "CH", "count": 1, "distances_Å": {"C–H": 1.094}, "Hirshfeld_charge_e": 0.08}, {"part": "CH2", "count": 1, "distances_Å": {"C–C": 1.531, "C–H": [1.09, 1.092]}, "Hirshfeld_charge_e": 0.01}, {"part": "CH2", "count": 1, "distances_Å": {"C–C": 1.55, "C–H": [1.089, 1.091]}, "Hirshfeld_charge_e": 0.02}, {"part": "CH2", "count": 1, "distances_Å": {"C–C": [1.532, 1.55], "C–H": [1.09, 1.092]}, "Hirshfeld_charge_e": 0.01}], "zero_point_energy_eV": 2.838, "atoms_Å": "F 0.000 0.000 0.000; C 0.945 0.704 0.728; C 1.805 -0.104 1.705; C 3.000 0.782 1.269; C 2.211 1.134 -0.018; H 0.430 1.541 1.208; H 1.515 -0.121 2.755; H 1.918 -1.125 1.336; H 3.123 1.649 1.920; H 3.965 0.292 1.145; H 2.261 2.151 -0.407; H 2.426 0.423 -0.818"}}, {"species": "c-C4H7F⁺", "spin": "doublet", "⟨S²⟩_in_ωB97M-V": 0.75, "starts_relaxed": {"by the learned potential": 30, "by DFT": 2}, "in_ωB97X-D3(BJ)": {"parts": [{"part": "F", "count": 1, "distances_Å": {"C–F": 1.302}, "Hirshfeld_charge_e": 0.03, "Hirshfeld_spin": 0.1}, {"part": "CH", "count": 1, "distances_Å": {"C–H": 1.092}, "Hirshfeld_charge_e": 0.3, "Hirshfeld_spin": 0.28}, {"part": "CH2", "count": 1, "distances_Å": {"C–C": 1.896, "C–H": [1.088, 1.089]}, "Hirshfeld_charge_e": 0.3, "Hirshfeld_spin": 0.37}, {"part": "CH2", "count": 1, "distances_Å": {"C–C": 1.486, "C–H": [1.087, 1.089]}, "Hirshfeld_charge_e": 0.17, "Hirshfeld_spin": 0.1}, {"part": "CH2", "count": 1, "distances_Å": {"C–C": [1.494, 1.583], "C–H": [1.089, 1.094]}, "Hirshfeld_charge_e": 0.19, "Hirshfeld_spin": 0.14}], "zero_point_energy_eV": 2.744, "atoms_Å": "F 0.000 0.000 0.000; C -0.817 0.061 1.011; C -1.918 1.600 0.891; C -3.065 0.668 1.048; C -2.146 -0.613 0.904; H -0.302 0.222 1.960; H -1.579 2.222 1.716; H -1.643 1.929 -0.110; H -3.544 0.716 2.023; H -3.798 0.713 0.243; H -2.258 -1.096 -0.065; H -2.308 -1.307 1.735"}}], "run_times": ["search over shapes, conformers and spins, with the learned potential OrbMol-v2, 3 runs (11 to 12 atoms): 19 to 24 s each on 4 vCPUs (AMD EPYC).", "ωB97X-D3(BJ) relaxations of a neutral species, with its vibrations, and its single points in four functionals and with spin–orbit coupling, and its ions at that structure, its Hartree–Fock orbitals and its dipole in small fields, in PySCF, 5 runs (1 to 12 atoms): 6 to 571 s each on 4 vCPUs (AMD EPYC).", "CCSD(T) in a quadruple-zeta basis, in PySCF, 11 runs (11 to 12 atoms): 35 to 579 s each on 8 vCPUs (AMD EPYC, Intel Xeon).", "search over the ions' shapes, conformers and spins, with the learned potential OrbMol-v2, 3 runs (11 to 12 atoms): 32 to 56 s each on 4 vCPUs (AMD EPYC, Intel Xeon).", "ωB97X-D3(BJ) relaxations of a cation, with its vibrations, and its single points in four functionals and with spin–orbit coupling, in PySCF, 5 runs (1 to 12 atoms): 4 to 908 s each on 4 vCPUs (AMD EPYC, Intel Xeon).", "ωB97X-D3(BJ) relaxations of an anion, in PySCF (12 atoms): 729 s on 4 vCPUs (AMD EPYC).", "ωB97X-D3(BJ) relaxations of an anion, with its vibrations, and its single points in four functionals and with spin–orbit coupling, in PySCF, 4 runs (1 to 11 atoms): 4 to 699 s each on 4 vCPUs (AMD EPYC, Intel Xeon).", "CCSD(T) in a quadruple-zeta basis, in PySCF, 6 runs (1 atoms): 4 to 8 s each on 4 vCPUs (AMD EPYC)."]}